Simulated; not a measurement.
{"formula": "RaPuCl6", "space_group": "R-3", "property": "magnetic ground state among collinear orders", "method": {"name": "r²SCAN+U (U = 1 eV on Pu)", "program": "dft", "known_error": "Our tests don't give its error for the magnetic order of a compound of Np or Pu, and it can choose the wrong order, or give one to a crystal that really has none."}, "notes": ["The moments are spins alone, and a site's is that within a sphere whose radius is about 0.4 of its atom's shortest bond.", "The values with spin–orbit coupling rest on a further run, with no atom moved and the spins started along c. All the others leave it out. A small change in an actinide's spin doesn't show that the coupling matters little.", "Nearly all the compounds of Ra from which the hull is built are copies of like elements' compounds, so a missing competing phase is likelier than usual.", "The moments on plutonium are the spins alone, without the orbital moment, which opposes the spin and is usually as large or larger. The real moments on plutonium, and their order, may be quite different, or they may vanish."], "caution": "Some of these results are doubtful; see the notes after them.", "values": {"magnetic_order": "ferromagnetic", "kind_of_order_is_decided_in_this_method": false, "net_moment_μB_per_formula_unit": 4.0, "magnetisation_T": 0.17, "site_moments_μB": {"Pu": 3.87}, "with_spin_orbit": {"sizes_of_spin_moments_μB": {"Pu": 3.68}, "net_spin_moment_μB_per_formula_unit": 3.84}, "without_it_on_the_same_k_points": {"sizes_of_spin_moments_μB": {"Pu": 3.87}, "net_spin_moment_μB_per_formula_unit": 4.0}, "list_of_orders": [{"order": "spins opposed in none of the Pu–Pu pairs at 6.85 Å and all at 7.80 Å", "energy_meV_per_magnetic_atom": -181}, {"order": "spins opposed in 2/3 of the Pu–Pu pairs at 6.85 Å and 1/3 at 7.80 Å", "energy_meV_per_magnetic_atom": -181}, {"order": "spins opposed in 2/3 of the Pu–Pu pairs at 6.85 Å and 2/3 at 7.80 Å", "energy_meV_per_magnetic_atom": -181}, {"order": "parallel spins", "energy_meV_per_magnetic_atom": 0}]}, "structure": {"cell": {"a": 6.854, "c": 20.148}, "sites": [["Ra", "3a", 0, 0, 0], ["Pu", "3b", 0, 0, 0.5], ["Cl", "18f", 0.0487, 0.3263, 0.4225]], "relaxed_in": "r²SCAN+U (U = 1 eV on Pu)", "starting_structure": "a guess, made by putting other elements into another crystal's structure, with its cell estimated from like compounds, by learned potentials and a fit to DFT's volumes"}, "ground_state": {"method": "r²SCAN+U", "program": "dft", "energy_above_hull_meV_per_atom": 21}, "notes_on_the_results": {"notes": ["By their coarse meshes of k-points, the list's energies can be several meV off.", "The magnetic order is undecided, since the lowest states are too close to rank with confidence. One of them has opposed spins and no net moment, and the values are for another.", "This is the lowest state found from eight collinear starts. The list's distances and energies, per Pu, are from rougher runs with fewer k-points, on the structure relaxed from parallel spins. With the full k-points, and relaxed only where that promised a gain, the best other state lies 0.1 meV per Pu higher. The gap depends on the order: in r²SCAN+U and on the same k-points, another state, with opposed spins and no net moment, has a gap that is 0.10 eV wider.", "Started afresh as the opposed orders were, parallel spins lie at −181 meV per Pu too, with another filling of the orbitals. So the differences from parallel spins in the list aren't couplings of the spins, and the order is in doubt.", "The electrons with a U may settle in several states, and this is the lowest that a search found in this cell."]}}